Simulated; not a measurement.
{"material": "amorphous SiO₂/largely crystalline HfO₂ with an oxide layer of 50% In and 50% Nb, at 10.9×10¹⁴ cations/cm²", "family": "thinner and thicker dipole layers between amorphous silica and largely crystalline hafnia", "design": {"dopant": "Nb", "codopant": "In", "share": 50, "cations": 12}, "added_cations_1e14_per_cm2": {"In": 5.44, "Nb": 5.44}, "method": "Learned potentials made this structure. NEP89 quenched the two films, and PET-MAD relaxed them, and then, with every mass set to 25 u, melted the middle of the stack at 5000 K, held it at 3200 K for 4.5 ps, cooled it to 1400 K in 9 ps and then to 100 K, and relaxed it. r²SCAN at 500 eV (PAW, Γ point, dipole correction) then relaxed it for up to 12 steps, towards 0.12 eV/Å. Atoms tagged 0 stayed where the potentials put them, and those tagged 2 moved as one body. The undoped stacks' and crystalline oxides' values were calculated beforehand in the DFT code, with the same PAW files. A threshold shift is the vacuum step of a blank, which is the same stack with a layer of HfO₂, less this stack's. The blank's layer has as many cations as this one. What HSE06 adds to the blank is taken from a blank with eight. No cell was tested for whether bonds still join the silica to the hafnia.", "check_against_measurements": "At this dose the method failed its check. With La, Al and Y, mean shifts from the blank were 0.37 V off, where predicting no shift gives 0.29, though the three came out in the measured order. From the stack with no layer, which wasn't the check's zero, they were 0.20 V off. The measured values were interpolated or scaled from other doses, and the other elements and quantities are unchecked at this one. No measured shift was compared for In. No measured shift was compared for Nb.", "limits": "There is no silicon channel, gate metal or fixed charge, and the layer was put at the interface by hand. The potentials have no explicit long-range electrostatics. PET-MAD's energies favour large dipoles more than r²SCAN's do, so it probably exaggerates differences between layers. The slab's free faces can set its gap. The melt's height is fixed by an assumed volume for each oxide, which the added thickness mostly repeats.", "note": "This is one small glass. Its step scatters from glass to glass by 0.6 to 1.2 V, depending on the layer, so only the mean of many is a prediction. A state's shares are as the DFT code divides it among the atoms, and another division would give other shares.", "zero_of_the_shifts": "The blank only adds HfO₂ to HfO₂, which should shift nothing, yet its vacuum step lies 0.41 ± 0.05 V from that of the stack with no layer, for an unknown cause. So the zero of these shifts is unsure by about that much, and those from the blank were mostly more negative than the measured ones. This layer's mean shift is negative from the blank and positive from the stack with no layer, so the calculation doesn't show which way it moves a threshold.", "threshold_shift_of_all_cells_V": {"mean": -0.185, "standard_error": 0.071, "cells": 127, "mean_from_the_stack_with_no_layer": 0.226}, "r2SCAN": {"vacuum_step_hafnia_less_silica_eV": 0.201, "slab_gap_eV": 1.99, "highest_filled_state_shares": {"O": 0.96, "Si": 0.0, "Hf": 0.03, "In": 0.0, "Nb": 0.0}, "lowest_empty_state_shares": {"O": 0.37, "Si": 0.01, "Hf": 0.03, "In": 0.1, "Nb": 0.48}, "threshold_shift_V": -2.074, "largest_force_left_eV_per_angstrom": 0.115, "dopants": {"In": {"effective_coordination_number": 4.61, "oxygen_bond_angstrom": 2.117, "share_of_its_oxygens_on_Si": 0.17, "share_of_its_oxygens_on_Hf": 0.71}, "Nb": {"effective_coordination_number": 4.37, "oxygen_bond_angstrom": 1.891, "share_of_its_oxygens_on_Si": 0.16, "share_of_its_oxygens_on_Hf": 0.64}}, "Si_O_Si_bridges": 42, "oxygens_on_one_Si": 12, "O_O_bonds": 0}, "structure_from_the_learned_potentials": {"cell_angstrom": [10.5, 10.5, 31.0], "elements": "O O O O Si O O Si O Si O Si O O O O O Si Si O O Si Si Si O Si O O O Si O O O Si Si O O O Si O Si O O Si O Si O O Si O O O O O Si O O O O O O Si O Si Si O O O Si O O Si O O Hf O O O O O Hf O Hf Hf O O O Hf Hf O Hf Hf O O Hf Hf O O O O O O O O O Hf O O Hf Hf O O O O O O O Hf O O O Hf Hf Hf O Hf Hf O O O Hf O O O Hf O O O Hf O Hf O Hf O In O O O O O Nb O O Nb O O O In O O O Nb O O In In O O O In Nb O O Nb Nb O O O O In", "tags": "111010101100111010101010011111110101000001110000000000011001110011110001112212122212112122222111111122121221212212112121112111222212211221112122111111111111111111111111111111111111", "positions_angstrom": [[2.997, 5.697, 11.856], [7.956, 8.447, 9.78], [10.106, 3.977, 10.039], [5.884, 2.443, 5.67], [0.009, 1.022, 11.454], [0.564, 1.267, 5.584], [6.884, 1.826, 12.58], [8.22, 1.629, 8.47], [8.843, 6.078, 9.516], [3.968, 5.377, 10.588], [4.979, 0.571, 7.435], [3.121, 4.092, 7.852], [9.332, 10.478, 11.041], [0.935, 6.232, 9.176], [9.016, 8.189, 12.136], [8.508, 2.124, 5.43], [2.529, 8.844, 18.033], [9.2, 8.319, 6.047], [1.31, 7.821, 9.117], [8.0, 7.351, 5.441], [5.831, 0.712, 10.21], [5.835, 0.018, 8.688], [9.229, 8.904, 10.709], [1.862, 1.843, 8.947], [3.276, 1.653, 5.801], [4.288, 7.81, 9.226], [8.299, 2.145, 9.971], [3.243, 4.908, 9.245], [0.808, 1.426, 10.096], [2.739, 4.499, 12.956], [7.909, 4.29, 11.61], [1.505, 4.634, 13.998], [7.012, 6.582, 7.718], [10.268, 5.576, 10.098], [3.934, 6.487, 6.339], [2.786, 8.143, 9.769], [9.583, 1.3, 7.666], [5.411, 6.386, 5.645], [4.66, 1.943, 6.619], [0.157, 7.94, 5.398], [6.974, 6.236, 6.116], [0.938, 0.373, 12.639], [3.252, 1.987, 9.795], [8.944, 3.26, 10.955], [1.915, 0.639, 7.855], [9.534, 1.0, 6.063], [1.792, 3.168, 7.984], [2.84, 7.321, 5.48], [8.152, 7.243, 8.678], [7.395, 0.229, 8.282], [2.162, 9.77, 5.594], [4.149, 7.168, 7.781], [7.429, 4.682, 5.798], [3.195, 5.057, 6.564], [1.643, 8.293, 5.977], [4.396, 1.526, 12.141], [4.89, 6.664, 10.262], [9.048, 9.944, 5.796], [7.467, 2.858, 7.712], [1.108, 7.995, 13.654], [4.756, 3.938, 11.043], [5.832, 0.783, 11.84], [4.41, 3.12, 7.708], [1.981, 0.748, 6.21], [3.678, 2.588, 11.206], [0.176, 8.569, 10.003], [5.297, 9.039, 9.043], [2.423, 3.191, 12.023], [7.337, 3.072, 6.104], [9.196, 7.953, 7.65], [1.437, 8.235, 7.574], [8.157, 8.585, 15.939], [4.143, 8.475, 21.922], [9.139, 9.433, 16.854], [2.295, 0.491, 25.174], [0.543, 6.89, 25.599], [7.344, 3.321, 21.885], [2.298, 9.738, 23.59], [2.09, 0.875, 21.024], [5.796, 9.745, 23.587], [9.294, 0.493, 25.172], [5.796, 7.218, 23.788], [9.505, 7.814, 20.852], [5.795, 0.495, 25.171], [6.437, 5.892, 20.408], [7.311, 7.465, 16.779], [5.795, 1.968, 23.781], [9.557, 2.473, 17.518], [7.546, 8.332, 24.07], [7.546, 4.45, 25.544], [5.795, 5.745, 25.176], [0.547, 3.078, 24.072], [4.046, 4.449, 25.547], [2.584, 2.779, 19.507], [7.742, 5.7, 15.568], [10.378, 5.665, 18.554], [5.52, 3.288, 19.783], [0.115, 1.009, 18.312], [5.413, 1.161, 14.955], [10.409, 3.608, 18.972], [0.545, 4.448, 25.544], [9.296, 7.213, 23.778], [0.64, 8.338, 21.927], [7.548, 6.892, 25.598], [8.717, 6.679, 19.154], [7.546, 3.082, 24.07], [2.295, 7.211, 23.784], [0.368, 6.136, 20.455], [4.044, 8.33, 24.074], [0.696, 2.09, 20.32], [7.546, 9.7, 25.546], [0.544, 9.697, 25.541], [0.624, 7.301, 17.556], [2.295, 1.961, 23.783], [6.189, 8.608, 19.351], [7.675, 8.397, 21.747], [4.043, 6.891, 25.602], [4.105, 1.755, 20.353], [9.296, 1.964, 23.783], [7.969, 2.716, 18.975], [4.189, 2.89, 21.956], [0.385, 9.436, 17.767], [4.045, 3.081, 24.072], [6.57, 6.786, 18.688], [4.461, 3.64, 16.803], [5.389, 4.617, 21.439], [2.295, 5.741, 25.176], [5.795, 4.496, 23.589], [4.045, 1.641, 25.598], [4.047, 9.699, 25.548], [6.183, 3.026, 17.809], [7.544, 1.642, 25.596], [9.293, 9.741, 23.588], [9.562, 2.324, 14.793], [5.874, 9.215, 21.192], [9.296, 4.49, 23.586], [0.545, 1.639, 25.602], [0.721, 3.35, 21.807], [9.994, 6.936, 13.217], [3.717, 5.55, 21.199], [9.295, 5.744, 25.17], [9.328, 1.342, 20.904], [0.546, 8.327, 24.07], [2.298, 4.49, 23.591], [4.745, 5.226, 15.499], [8.892, 7.494, 14.948], [6.19, 6.27, 14.496], [3.458, 9.684, 14.104], [10.152, 9.093, 19.574], [5.207, 1.267, 18.335], [5.342, 9.93, 14.641], [0.933, 3.006, 16.382], [3.123, 6.546, 15.775], [2.765, 6.886, 17.528], [6.747, 5.0, 17.305], [0.059, 5.954, 11.632], [4.17, 4.277, 13.709], [6.257, 4.003, 12.778], [7.673, 2.034, 16.716], [6.928, 3.837, 14.731], [4.488, 6.67, 18.167], [4.053, 10.23, 17.913], [4.007, 10.17, 19.922], [7.255, 9.631, 15.063], [2.347, 9.414, 21.454], [7.486, 1.804, 14.654], [4.878, 9.326, 16.454], [2.876, 0.924, 17.284], [1.977, 5.221, 18.071], [1.82, 5.111, 21.589], [7.647, 1.987, 20.694], [1.014, 10.002, 15.7], [6.224, 0.738, 20.969], [10.472, 3.888, 14.961], [1.613, 9.721, 14.039], [9.8, 2.363, 12.042], [9.3, 5.177, 14.136], [9.496, 4.602, 16.617], [5.823, 9.916, 12.704], [2.617, 3.138, 17.519]]}, "structure_after_r2SCAN": {"cell_angstrom": [10.5, 10.5, 31.0], "elements": "O O O O Si O O Si O Si O Si O O O O O Si Si O O Si Si Si O Si O O O Si O O O Si Si O O O Si O Si O O Si O Si O O Si O O O O O Si O O O O O O Si O Si Si O O O Si O O Si O O Hf O O O O O Hf O Hf Hf O O O Hf Hf O Hf Hf O O Hf Hf O O O O O O O O O Hf O O Hf Hf O O O O O O O Hf O O O Hf Hf Hf O Hf Hf O O O Hf O O O Hf O O O Hf O Hf O Hf O In O O O O O Nb O O Nb O O O In O O O Nb O O In In O O O In Nb O O Nb Nb O O O O In", "tags": "111010101100111010101010011111110101000001110000000000011001110011110001112212122212112122222111111122121221212212112121112111222212211221112122111111111111111111111111111111111111", "positions_angstrom": [[3.13, 5.692, 11.853], [7.977, 8.411, 9.812], [10.086, 3.886, 9.902], [5.884, 2.443, 5.67], [0.061, 0.958, 11.45], [0.564, 1.267, 5.584], [6.928, 1.817, 12.487], [8.22, 1.629, 8.47], [8.865, 6.046, 9.456], [4.054, 5.341, 10.565], [4.979, 0.571, 7.435], [3.121, 4.092, 7.852], [9.382, 10.383, 11.124], [0.942, 6.17, 9.035], [9.124, 8.001, 12.125], [8.508, 2.124, 5.43], [2.69, 8.624, 17.886], [9.2, 8.319, 6.047], [1.326, 7.758, 9.097], [8.0, 7.351, 5.441], [5.805, 0.771, 10.149], [5.835, 0.018, 8.688], [9.273, 8.813, 10.748], [1.862, 1.843, 8.947], [3.276, 1.653, 5.801], [4.306, 7.788, 9.233], [8.319, 2.057, 9.989], [3.266, 4.902, 9.244], [0.798, 1.378, 10.066], [2.824, 4.495, 12.933], [7.96, 4.256, 11.547], [1.529, 4.707, 13.879], [7.012, 6.582, 7.718], [10.293, 5.483, 9.961], [3.934, 6.487, 6.339], [2.793, 8.07, 9.779], [9.583, 1.3, 7.666], [5.411, 6.386, 5.645], [4.66, 1.943, 6.619], [0.157, 7.94, 5.398], [6.974, 6.236, 6.116], [1.051, 0.318, 12.578], [3.249, 1.976, 9.79], [8.98, 3.206, 10.919], [1.915, 0.639, 7.855], [9.534, 1.0, 6.063], [1.792, 3.168, 7.984], [2.84, 7.321, 5.48], [8.152, 7.243, 8.678], [7.395, 0.229, 8.282], [2.162, 9.77, 5.594], [4.149, 7.168, 7.781], [7.429, 4.682, 5.798], [3.195, 5.057, 6.564], [1.643, 8.293, 5.977], [4.415, 1.483, 12.12], [4.959, 6.638, 10.22], [9.048, 9.944, 5.796], [7.467, 2.858, 7.712], [1.269, 7.829, 13.412], [4.818, 3.897, 11.006], [5.864, 0.783, 11.778], [4.41, 3.12, 7.708], [1.981, 0.748, 6.21], [3.728, 2.572, 11.191], [0.196, 8.495, 9.991], [5.29, 9.04, 9.052], [2.469, 3.198, 11.989], [7.337, 3.072, 6.104], [9.196, 7.953, 7.65], [1.437, 8.235, 7.574], [8.296, 8.327, 15.769], [4.519, 8.203, 21.694], [9.275, 9.146, 16.707], [2.685, 0.173, 24.953], [0.933, 6.572, 25.377], [7.708, 3.05, 21.658], [2.689, 9.42, 23.368], [2.356, 0.58, 20.803], [6.186, 9.427, 23.365], [9.684, 0.174, 24.951], [6.186, 6.9, 23.566], [9.827, 7.48, 20.704], [6.185, 0.177, 24.949], [6.75, 5.647, 20.266], [7.404, 7.204, 16.555], [6.185, 1.65, 23.559], [9.768, 2.139, 17.245], [7.936, 8.014, 23.849], [7.936, 4.132, 25.322], [6.185, 5.427, 24.954], [0.937, 2.76, 23.851], [4.437, 4.131, 25.325], [2.886, 2.519, 19.324], [7.93, 5.438, 15.441], [10.649, 5.366, 18.374], [5.887, 2.987, 19.6], [0.322, 0.699, 18.041], [5.579, 0.93, 14.843], [10.756, 3.285, 18.654], [0.935, 4.13, 25.322], [9.686, 6.895, 23.556], [1.016, 7.995, 21.688], [7.938, 6.574, 25.376], [8.992, 6.385, 18.95], [7.936, 2.764, 23.848], [2.685, 6.893, 23.562], [0.654, 5.792, 20.262], [4.434, 8.012, 23.852], [0.982, 1.806, 20.097], [7.936, 9.382, 25.324], [0.934, 9.379, 25.319], [0.85, 7.014, 17.342], [2.686, 1.643, 23.561], [6.552, 8.367, 19.19], [8.027, 8.087, 21.578], [4.433, 6.572, 25.381], [4.399, 1.475, 20.147], [9.687, 1.646, 23.561], [8.268, 2.547, 18.703], [4.535, 2.595, 21.743], [0.548, 9.13, 17.597], [4.435, 2.763, 23.85], [6.842, 6.543, 18.555], [4.672, 3.421, 16.677], [5.735, 4.326, 21.258], [2.685, 5.423, 24.954], [6.185, 4.178, 23.367], [4.435, 1.323, 25.377], [4.437, 9.381, 25.326], [6.411, 2.758, 17.598], [7.934, 1.324, 25.374], [9.683, 9.423, 23.366], [9.698, 2.037, 14.81], [6.256, 8.953, 21.04], [9.686, 4.172, 23.364], [0.935, 1.321, 25.38], [1.057, 3.046, 21.578], [10.166, 6.707, 13.116], [4.059, 5.24, 20.962], [9.685, 5.426, 24.948], [9.588, 1.091, 20.614], [0.936, 8.009, 23.848], [2.688, 4.172, 23.369], [4.938, 5.076, 15.476], [9.091, 7.224, 14.84], [6.389, 5.91, 14.192], [3.613, 9.471, 13.915], [10.395, 8.787, 19.409], [5.367, 1.048, 18.109], [5.49, 9.714, 14.468], [1.212, 2.867, 16.073], [3.347, 6.43, 15.605], [2.993, 6.69, 17.374], [6.925, 4.778, 17.158], [0.177, 5.804, 11.478], [4.218, 4.171, 13.702], [6.367, 4.066, 12.817], [7.832, 1.649, 16.562], [7.072, 3.586, 14.739], [4.736, 6.493, 17.986], [4.207, 10.021, 17.699], [4.264, 9.902, 19.683], [7.392, 9.318, 14.846], [2.701, 9.118, 21.231], [7.624, 1.598, 14.492], [5.01, 9.075, 16.256], [3.03, 0.707, 17.057], [2.257, 4.999, 17.904], [2.169, 4.803, 21.387], [7.916, 1.764, 20.412], [1.17, 9.725, 15.518], [6.528, 0.472, 20.72], [10.593, 3.666, 14.775], [1.771, 9.535, 13.855], [9.866, 2.332, 12.022], [9.378, 4.916, 13.93], [9.671, 4.372, 16.406], [5.943, 9.863, 12.53], [2.807, 2.917, 17.348]]}, "run_times": ["melt and quench of 2 cells with the learned potential PET-MAD, 64 runs (180 atoms): 2,372 to 5,645 s each on 4 vCPUs (AMD EPYC, Intel Xeon).", "r²SCAN relaxation, 128 runs (180 atoms): 135 to 1,018 s each on 16 vCPUs (AMD EPYC, Intel Xeon).", "HSE06 single point, 4 runs (180 atoms): 771 to 895 s each on 16 vCPUs (AMD EPYC)."]}